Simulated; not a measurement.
{"formula": "HgGaAlS4", "space_group": "I-4", "property": "spin–orbit splittings at the band edges", "method": {"name": "r²SCAN with spin–orbit coupling", "program": "dft", "known_error": "In our tests on 11 semiconductors with no atom heavier than tellurium, r²SCAN's split-off energies were typically 5% under the measured ones (in Carrier and Wei, arXiv:cond-mat/0403409), while its gaps are usually too narrow, and its spin splittings have had only one test against measurement (Sakano et al., arXiv:1205.3005)."}, "notes": ["The bands, and so the gap, were made self-consistent with spin–orbit coupling, with no atom moved.", "The remaining notes are on the crystal's structure and ground state.", "The gap in r²SCAN is typically 20 to 30% too narrow, by our tests."], "structure": {"cell": {"a": 5.582, "c": 10.266}, "sites": [["Hg", "2a", 0, 0, 0], ["Ga", "2c", 0, 0.5, 0.25], ["Al", "2b", 0, 0, 0.5], ["S", "8g", 0.2234, 0.2305, 0.3653]], "relaxed_in": "r²SCAN", "starting_structure": "a calculated one, made by putting other elements into a structure from the Materials Project or the Crystallography Open Database and relaxing it with the learned potential PET-OMat"}, "values": {"r²SCAN_gap_without_the_coupling_eV": 2.39, "r²SCAN_gap_with_the_coupling_eV": 2.38, "valence_top_at": "Γ", "conduction_bottom_at": "Γ", "valence_split_off_energy_eV": 0.051, "valence_spin_splitting_meV": 0, "valence_spin_splitting_coefficient_α_eV_Å": 0.1, "conduction_spin_splitting_meV": 0, "conduction_spin_splitting_coefficient_α_eV_Å": "under 0.05"}, "ground_state": {"method": "r²SCAN", "program": "dft", "energy_above_hull_meV_per_atom": 2, "magnetic_order": "none"}, "notes_on_the_results": {"notes": ["Without the coupling, the valence edge at Γ has three levels within 59 meV. With it, the second pair of levels there lies 50 meV lower than the first, and the third 91 meV lower. That fits one threefold level which the crystal field has split, with a split-off energy of 51 meV, though the levels' orbitals weren't examined.", "Without the coupling, the conduction edge isn't a threefold level that lies clear of the other bands, so it gets no split-off energy.", "Spins at the valence edge: the band's two branches lie within 1 meV of each other. Near Γ they part by 2αk, with a linear coefficient α of 0.10 eV Å across [0 0 1] and next to nothing along it. The spins turn the opposite way to k as k goes round the point, in Dresselhaus's pattern. Their component along any one axis makes up at most 50% of their squared length, with each direction of k weighted by its splitting squared. Rashba's pattern makes up 0% of the spins' squared length, with the same weights.", "Spins at the conduction edge: the band's two branches lie within 1 meV of each other. Near Γ they have no splitting that is linear in k, or one with a coefficient under 0.05 eV Å. The fit gives about 0.024, which is too small to be resolved here."]}, "run_times": {"this_property": ["r²SCAN+SOC single point with band energies (7 atoms, 4×4×4 k-mesh, with a search for the band edges over many further k-points): 11 s on 16 vCPUs (Intel Xeon)."]}}